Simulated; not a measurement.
{"series": "A molecule breaks one of a surface atom's bonds (the etchant: HCOOH; the proton's relay: none; the surface: α-cristobalite SiO₂(101) with 4.9 single silanols per nm²; the site: 1; the bond: to *O (a back bond); the atom's bonds to the solid: 3)", "what_changes": "the atom's end groups", "about": "These values are gathered from the members' own records, and the series may have further members that aren't given here. A pair of members is compared in the methods that have both. The methods disagree on it if two put it in opposite orders, each by more than any stated margin, and it's otherwise too close to tell if one is within that margin. Signs are counted likewise. A percentage is null where the mean size is within the margin. Agreement between methods doesn't show that they're right.", "quantities": [{"quantity": "the barrier from the lowest earlier minimum on the surface to the saddle, in eV", "methods_and_checks": ["Plane-wave PAW DFT on slabs in VASP 6.6.1, with no zero-point terms. A learned potential proposed the structures, r²SCAN+rVV10 converged them, and any other method is a single point on those. Where 17 saddles from the same search were set against experiments, mostly for small molecules on silicon and metals, r²SCAN+rVV10's energy from the gas was off by 0.38 eV on average (70% of their mean size), and too low in 16. Against seven measured activation energies of eliminations from silanes, halodisilanes and germanes in the gas, r²SCAN+rVV10 with zero-point terms was off by 0.18 eV on average (8%), and missed our mark on the changes between like reactions (0.28 eV off, or about 100% of their mean size). On those molecules ωB97M-V (7%) and CCSD(T) (5%) met our marks. The highest step of one atom's removal didn't predict the measured activation energies of eight whole etches of Si and SiO₂, and missed our mark. Three of those, all by halogens or their atoms, had a stage for which no path to a stable product was found, and the other five were off by 0.8 eV on average (about 80%). These checks, and any counts of repeated searches, are from calculations in our DFT code, another code. The quickest 26 of 28 steps that were searched afresh in both codes had the same sort of outcome, though in one a search found only a part of the path. Their r²SCAN+rVV10 barriers and other energies differed by a mean 0.018 eV (under 2%), and by at most 0.05 eV but for two reaction energies (0.13 and 0.28 eV), whose searches probably found different products. The other 2 weren't compared. RPBE has no dispersion term, so can put a state that dispersion binds, as it does a large adsorbed molecule, far too high. The methods' agreement is therefore also counted without it. A value “on a cluster” is a hybrid's on the slab, corrected to the named method on a cluster that is cut from it, and so isn't independent of that hybrid's."], "members": [{"member": "(OH)", "r²SCAN+rVV10": 1.61, "CCSD(T) on a cluster": 1.73, "HSE06-D3(BJ)": 1.7, "rev-vdW-DF2": 1.59, "RPBE": 1.9, "ωB97M-V on a cluster": 1.65}, {"member": "F", "r²SCAN+rVV10": 1.38, "CCSD(T) on a cluster": 1.48, "HSE06-D3(BJ)": 1.48, "rev-vdW-DF2": 1.44, "RPBE": 1.7, "ωB97M-V on a cluster": 1.4}], "agreement": {"margin": 0.03, "all methods but CCSD(T) on a cluster and RPBE and ωB97M-V on a cluster": {"on_each_member's_sign": {"agree": 2, "disagree": 0}, "on_each_pair's_order": {"agree": 1, "disagree": 0}}, "all methods": {"on_each_member's_sign": {"agree": 2, "disagree": 0}, "on_each_pair's_order": {"agree": 1, "disagree": 0}}, "HSE06-D3(BJ) against r²SCAN+rVV10": {"on_each_member's_sign": {"agree": 2, "disagree": 0}, "on_each_pair's_order": {"agree": 1, "disagree": 0}, "mean_difference": 0.095, "mean_absolute_difference_as_percent_of_the_mean_size": 6.4, "mean_absolute_difference_in_changes_between_members_as_percent_of_their_mean_size": 4.3}, "rev-vdW-DF2 against r²SCAN+rVV10": {"on_each_member's_sign": {"agree": 2, "disagree": 0}, "on_each_pair's_order": {"agree": 1, "disagree": 0}, "mean_difference": 0.02, "mean_absolute_difference_as_percent_of_the_mean_size": 2.7, "mean_absolute_difference_in_changes_between_members_as_percent_of_their_mean_size": 34.8}, "CCSD(T) on a cluster against r²SCAN+rVV10": {"on_each_member's_sign": {"agree": 2, "disagree": 0}, "on_each_pair's_order": {"agree": 1, "disagree": 0}, "mean_difference": 0.11, "mean_absolute_difference_as_percent_of_the_mean_size": 7.4, "mean_absolute_difference_in_changes_between_members_as_percent_of_their_mean_size": 8.7}, "RPBE against r²SCAN+rVV10": {"on_each_member's_sign": {"agree": 2, "disagree": 0}, "on_each_pair's_order": {"agree": 1, "disagree": 0}, "mean_difference": 0.305, "mean_absolute_difference_as_percent_of_the_mean_size": 20.4, "mean_absolute_difference_in_changes_between_members_as_percent_of_their_mean_size": 13.0}, "ωB97M-V on a cluster against r²SCAN+rVV10": {"on_each_member's_sign": {"agree": 2, "disagree": 0}, "on_each_pair's_order": {"agree": 1, "disagree": 0}, "mean_difference": 0.03, "mean_absolute_difference_as_percent_of_the_mean_size": 2.0, "mean_absolute_difference_in_changes_between_members_as_percent_of_their_mean_size": 8.7}}}, {"quantity": "the largest rise on the whole way from the reactants to the products, any desorption included, in eV", "methods_and_checks": ["Plane-wave PAW DFT on slabs in VASP 6.6.1, with no zero-point terms. A learned potential proposed the structures, r²SCAN+rVV10 converged them, and any other method is a single point on those. Where 17 saddles from the same search were set against experiments, mostly for small molecules on silicon and metals, r²SCAN+rVV10's energy from the gas was off by 0.38 eV on average (70% of their mean size), and too low in 16. Against seven measured activation energies of eliminations from silanes, halodisilanes and germanes in the gas, r²SCAN+rVV10 with zero-point terms was off by 0.18 eV on average (8%), and missed our mark on the changes between like reactions (0.28 eV off, or about 100% of their mean size). On those molecules ωB97M-V (7%) and CCSD(T) (5%) met our marks. The highest step of one atom's removal didn't predict the measured activation energies of eight whole etches of Si and SiO₂, and missed our mark. Three of those, all by halogens or their atoms, had a stage for which no path to a stable product was found, and the other five were off by 0.8 eV on average (about 80%). These checks, and any counts of repeated searches, are from calculations in our DFT code, another code. The quickest 26 of 28 steps that were searched afresh in both codes had the same sort of outcome, though in one a search found only a part of the path. Their r²SCAN+rVV10 barriers and other energies differed by a mean 0.018 eV (under 2%), and by at most 0.05 eV but for two reaction energies (0.13 and 0.28 eV), whose searches probably found different products. The other 2 weren't compared. RPBE has no dispersion term, so can put a state that dispersion binds, as it does a large adsorbed molecule, far too high. The methods' agreement is therefore also counted without it. A value “on a cluster” is a hybrid's on the slab, corrected to the named method on a cluster that is cut from it, and so isn't independent of that hybrid's."], "members": [{"member": "(OH)", "r²SCAN+rVV10": 1.61, "CCSD(T) on a cluster": 1.73, "HSE06-D3(BJ)": 1.7, "rev-vdW-DF2": 1.59, "RPBE": 1.95, "ωB97M-V on a cluster": 1.65}, {"member": "F", "r²SCAN+rVV10": 1.38, "CCSD(T) on a cluster": 1.48, "HSE06-D3(BJ)": 1.48, "rev-vdW-DF2": 1.44, "RPBE": 1.7, "ωB97M-V on a cluster": 1.4}], "agreement": {"margin": 0.03, "all methods but CCSD(T) on a cluster and RPBE and ωB97M-V on a cluster": {"on_each_member's_sign": {"agree": 2, "disagree": 0}, "on_each_pair's_order": {"agree": 1, "disagree": 0}}, "all methods": {"on_each_member's_sign": {"agree": 2, "disagree": 0}, "on_each_pair's_order": {"agree": 1, "disagree": 0}}, "HSE06-D3(BJ) against r²SCAN+rVV10": {"on_each_member's_sign": {"agree": 2, "disagree": 0}, "on_each_pair's_order": {"agree": 1, "disagree": 0}, "mean_difference": 0.095, "mean_absolute_difference_as_percent_of_the_mean_size": 6.4, "mean_absolute_difference_in_changes_between_members_as_percent_of_their_mean_size": 4.3}, "rev-vdW-DF2 against r²SCAN+rVV10": {"on_each_member's_sign": {"agree": 2, "disagree": 0}, "on_each_pair's_order": {"agree": 1, "disagree": 0}, "mean_difference": 0.02, "mean_absolute_difference_as_percent_of_the_mean_size": 2.7, "mean_absolute_difference_in_changes_between_members_as_percent_of_their_mean_size": 34.8}, "CCSD(T) on a cluster against r²SCAN+rVV10": {"on_each_member's_sign": {"agree": 2, "disagree": 0}, "on_each_pair's_order": {"agree": 1, "disagree": 0}, "mean_difference": 0.11, "mean_absolute_difference_as_percent_of_the_mean_size": 7.4, "mean_absolute_difference_in_changes_between_members_as_percent_of_their_mean_size": 8.7}, "RPBE against r²SCAN+rVV10": {"on_each_member's_sign": {"agree": 2, "disagree": 0}, "on_each_pair's_order": {"agree": 1, "disagree": 0}, "mean_difference": 0.33, "mean_absolute_difference_as_percent_of_the_mean_size": 22.1, "mean_absolute_difference_in_changes_between_members_as_percent_of_their_mean_size": 8.7}, "ωB97M-V on a cluster against r²SCAN+rVV10": {"on_each_member's_sign": {"agree": 2, "disagree": 0}, "on_each_pair's_order": {"agree": 1, "disagree": 0}, "mean_difference": 0.03, "mean_absolute_difference_as_percent_of_the_mean_size": 2.0, "mean_absolute_difference_in_changes_between_members_as_percent_of_their_mean_size": 8.7}}}, {"quantity": "the saddle's energy from the gas, in eV", "methods_and_checks": ["Plane-wave PAW DFT on slabs in VASP 6.6.1, with no zero-point terms. A learned potential proposed the structures, r²SCAN+rVV10 converged them, and any other method is a single point on those. Where 17 saddles from the same search were set against experiments, mostly for small molecules on silicon and metals, r²SCAN+rVV10's energy from the gas was off by 0.38 eV on average (70% of their mean size), and too low in 16. Against seven measured activation energies of eliminations from silanes, halodisilanes and germanes in the gas, r²SCAN+rVV10 with zero-point terms was off by 0.18 eV on average (8%), and missed our mark on the changes between like reactions (0.28 eV off, or about 100% of their mean size). On those molecules ωB97M-V (7%) and CCSD(T) (5%) met our marks. The highest step of one atom's removal didn't predict the measured activation energies of eight whole etches of Si and SiO₂, and missed our mark. Three of those, all by halogens or their atoms, had a stage for which no path to a stable product was found, and the other five were off by 0.8 eV on average (about 80%). These checks, and any counts of repeated searches, are from calculations in our DFT code, another code. The quickest 26 of 28 steps that were searched afresh in both codes had the same sort of outcome, though in one a search found only a part of the path. Their r²SCAN+rVV10 barriers and other energies differed by a mean 0.018 eV (under 2%), and by at most 0.05 eV but for two reaction energies (0.13 and 0.28 eV), whose searches probably found different products. The other 2 weren't compared. RPBE has no dispersion term, so can put a state that dispersion binds, as it does a large adsorbed molecule, far too high. The methods' agreement is therefore also counted without it. A value “on a cluster” is a hybrid's on the slab, corrected to the named method on a cluster that is cut from it, and so isn't independent of that hybrid's."], "members": [{"member": "(OH)", "r²SCAN+rVV10": 0.76, "CCSD(T) on a cluster": 0.94, "HSE06-D3(BJ)": 0.87, "rev-vdW-DF2": 0.8, "RPBE": 1.53, "ωB97M-V on a cluster": 0.85}, {"member": "F", "r²SCAN+rVV10": 0.67, "CCSD(T) on a cluster": 0.8, "HSE06-D3(BJ)": 0.79, "rev-vdW-DF2": 0.8, "RPBE": 1.52, "ωB97M-V on a cluster": 0.72}], "agreement": {"margin": 0.03, "all methods but CCSD(T) on a cluster and RPBE and ωB97M-V on a cluster": {"on_each_member's_sign": {"agree": 2, "disagree": 0}, "on_each_pair's_order": {"agree": 0, "disagree": 0, "too_close_to_tell": 1}}, "all methods": {"on_each_member's_sign": {"agree": 2, "disagree": 0}, "on_each_pair's_order": {"agree": 0, "disagree": 0, "too_close_to_tell": 1}}, "HSE06-D3(BJ) against r²SCAN+rVV10": {"on_each_member's_sign": {"agree": 2, "disagree": 0}, "on_each_pair's_order": {"agree": 1, "disagree": 0}, "mean_difference": 0.115, "mean_absolute_difference_as_percent_of_the_mean_size": 16.1, "mean_absolute_difference_in_changes_between_members_as_percent_of_their_mean_size": 11.1}, "rev-vdW-DF2 against r²SCAN+rVV10": {"on_each_member's_sign": {"agree": 2, "disagree": 0}, "on_each_pair's_order": {"agree": 0, "disagree": 0, "too_close_to_tell": 1}, "mean_difference": 0.085, "mean_absolute_difference_as_percent_of_the_mean_size": 11.9, "mean_absolute_difference_in_changes_between_members_as_percent_of_their_mean_size": 100.0}, "CCSD(T) on a cluster against r²SCAN+rVV10": {"on_each_member's_sign": {"agree": 2, "disagree": 0}, "on_each_pair's_order": {"agree": 1, "disagree": 0}, "mean_difference": 0.155, "mean_absolute_difference_as_percent_of_the_mean_size": 21.7, "mean_absolute_difference_in_changes_between_members_as_percent_of_their_mean_size": 55.6}, "RPBE against r²SCAN+rVV10": {"on_each_member's_sign": {"agree": 2, "disagree": 0}, "on_each_pair's_order": {"agree": 0, "disagree": 0, "too_close_to_tell": 1}, "mean_difference": 0.81, "mean_absolute_difference_as_percent_of_the_mean_size": 113.3, "mean_absolute_difference_in_changes_between_members_as_percent_of_their_mean_size": 88.9}, "ωB97M-V on a cluster against r²SCAN+rVV10": {"on_each_member's_sign": {"agree": 2, "disagree": 0}, "on_each_pair's_order": {"agree": 1, "disagree": 0}, "mean_difference": 0.07, "mean_absolute_difference_as_percent_of_the_mean_size": 9.8, "mean_absolute_difference_in_changes_between_members_as_percent_of_their_mean_size": 44.4}}}, {"quantity": "the adsorption energy, in eV", "methods_and_checks": ["Plane-wave PAW DFT on slabs in VASP 6.6.1, with no zero-point terms. A learned potential proposed the structures, r²SCAN+rVV10 converged them, and any other method is a single point on those. Where 17 saddles from the same search were set against experiments, mostly for small molecules on silicon and metals, r²SCAN+rVV10's energy from the gas was off by 0.38 eV on average (70% of their mean size), and too low in 16. Against seven measured activation energies of eliminations from silanes, halodisilanes and germanes in the gas, r²SCAN+rVV10 with zero-point terms was off by 0.18 eV on average (8%), and missed our mark on the changes between like reactions (0.28 eV off, or about 100% of their mean size). On those molecules ωB97M-V (7%) and CCSD(T) (5%) met our marks. The highest step of one atom's removal didn't predict the measured activation energies of eight whole etches of Si and SiO₂, and missed our mark. Three of those, all by halogens or their atoms, had a stage for which no path to a stable product was found, and the other five were off by 0.8 eV on average (about 80%). These checks, and any counts of repeated searches, are from calculations in our DFT code, another code. The quickest 26 of 28 steps that were searched afresh in both codes had the same sort of outcome, though in one a search found only a part of the path. Their r²SCAN+rVV10 barriers and other energies differed by a mean 0.018 eV (under 2%), and by at most 0.05 eV but for two reaction energies (0.13 and 0.28 eV), whose searches probably found different products. The other 2 weren't compared. RPBE has no dispersion term, so can put a state that dispersion binds, as it does a large adsorbed molecule, far too high. The methods' agreement is therefore also counted without it. A value “on a cluster” is a hybrid's on the slab, corrected to the named method on a cluster that is cut from it, and so isn't independent of that hybrid's."], "members": [{"member": "(OH)", "r²SCAN+rVV10": -0.85, "CCSD(T) on a cluster": -0.8, "HSE06-D3(BJ)": -0.83, "rev-vdW-DF2": -0.79, "RPBE": -0.37, "ωB97M-V on a cluster": -0.8}, {"member": "F", "r²SCAN+rVV10": -0.71, "CCSD(T) on a cluster": -0.68, "HSE06-D3(BJ)": -0.69, "rev-vdW-DF2": -0.64, "RPBE": -0.18, "ωB97M-V on a cluster": -0.68}], "agreement": {"margin": 0.03, "all methods but CCSD(T) on a cluster and RPBE and ωB97M-V on a cluster": {"on_each_member's_sign": {"agree": 2, "disagree": 0}, "on_each_pair's_order": {"agree": 1, "disagree": 0}}, "all methods": {"on_each_member's_sign": {"agree": 2, "disagree": 0}, "on_each_pair's_order": {"agree": 1, "disagree": 0}}, "HSE06-D3(BJ) against r²SCAN+rVV10": {"on_each_member's_sign": {"agree": 2, "disagree": 0}, "on_each_pair's_order": {"agree": 1, "disagree": 0}, "mean_difference": 0.02, "mean_absolute_difference_as_percent_of_the_mean_size": 2.6, "mean_absolute_difference_in_changes_between_members_as_percent_of_their_mean_size": 0.0}, "rev-vdW-DF2 against r²SCAN+rVV10": {"on_each_member's_sign": {"agree": 2, "disagree": 0}, "on_each_pair's_order": {"agree": 1, "disagree": 0}, "mean_difference": 0.065, "mean_absolute_difference_as_percent_of_the_mean_size": 8.3, "mean_absolute_difference_in_changes_between_members_as_percent_of_their_mean_size": 7.1}, "CCSD(T) on a cluster against r²SCAN+rVV10": {"on_each_member's_sign": {"agree": 2, "disagree": 0}, "on_each_pair's_order": {"agree": 1, "disagree": 0}, "mean_difference": 0.04, "mean_absolute_difference_as_percent_of_the_mean_size": 5.1, "mean_absolute_difference_in_changes_between_members_as_percent_of_their_mean_size": 14.3}, "RPBE against r²SCAN+rVV10": {"on_each_member's_sign": {"agree": 2, "disagree": 0}, "on_each_pair's_order": {"agree": 1, "disagree": 0}, "mean_difference": 0.505, "mean_absolute_difference_as_percent_of_the_mean_size": 64.7, "mean_absolute_difference_in_changes_between_members_as_percent_of_their_mean_size": 35.7}, "ωB97M-V on a cluster against r²SCAN+rVV10": {"on_each_member's_sign": {"agree": 2, "disagree": 0}, "on_each_pair's_order": {"agree": 1, "disagree": 0}, "mean_difference": 0.04, "mean_absolute_difference_as_percent_of_the_mean_size": 5.1, "mean_absolute_difference_in_changes_between_members_as_percent_of_their_mean_size": 14.3}}}, {"quantity": "the reaction energy, in eV", "methods_and_checks": ["Plane-wave PAW DFT on slabs in VASP 6.6.1, with no zero-point terms. A learned potential proposed the structures, r²SCAN+rVV10 converged them, and any other method is a single point on those. Where 17 saddles from the same search were set against experiments, mostly for small molecules on silicon and metals, r²SCAN+rVV10's energy from the gas was off by 0.38 eV on average (70% of their mean size), and too low in 16. Against seven measured activation energies of eliminations from silanes, halodisilanes and germanes in the gas, r²SCAN+rVV10 with zero-point terms was off by 0.18 eV on average (8%), and missed our mark on the changes between like reactions (0.28 eV off, or about 100% of their mean size). On those molecules ωB97M-V (7%) and CCSD(T) (5%) met our marks. The highest step of one atom's removal didn't predict the measured activation energies of eight whole etches of Si and SiO₂, and missed our mark. Three of those, all by halogens or their atoms, had a stage for which no path to a stable product was found, and the other five were off by 0.8 eV on average (about 80%). These checks, and any counts of repeated searches, are from calculations in our DFT code, another code. The quickest 26 of 28 steps that were searched afresh in both codes had the same sort of outcome, though in one a search found only a part of the path. Their r²SCAN+rVV10 barriers and other energies differed by a mean 0.018 eV (under 2%), and by at most 0.05 eV but for two reaction energies (0.13 and 0.28 eV), whose searches probably found different products. The other 2 weren't compared. RPBE has no dispersion term, so can put a state that dispersion binds, as it does a large adsorbed molecule, far too high. The methods' agreement is therefore also counted without it. A value “on a cluster” is a hybrid's on the slab, corrected to the named method on a cluster that is cut from it, and so isn't independent of that hybrid's."], "members": [{"member": "(OH)", "note": "It's to the lowest product found, which is at another bond or site than the path. The path's own is +0.59 eV in r²SCAN+rVV10.", "r²SCAN+rVV10": -0.23, "HSE06-D3(BJ)": -0.1, "rev-vdW-DF2": -0.13, "RPBE": 0.49}, {"member": "F", "note": "It's to the lowest product found, which is at another bond or site than the path. The path's own is +0.54 eV in r²SCAN+rVV10.", "r²SCAN+rVV10": -0.15, "HSE06-D3(BJ)": -0.02, "rev-vdW-DF2": -0.03, "RPBE": 0.73}], "agreement": {"margin": 0.03, "all methods but RPBE": {"on_each_member's_sign": {"agree": 1, "disagree": 0, "too_close_to_tell": 1}, "on_each_pair's_order": {"agree": 1, "disagree": 0}}, "all methods": {"on_each_member's_sign": {"agree": 0, "disagree": 2}, "on_each_pair's_order": {"agree": 1, "disagree": 0}}, "HSE06-D3(BJ) against r²SCAN+rVV10": {"on_each_member's_sign": {"agree": 1, "disagree": 0, "too_close_to_tell": 1}, "on_each_pair's_order": {"agree": 1, "disagree": 0}, "mean_difference": 0.13, "mean_absolute_difference_as_percent_of_the_mean_size": 68.4, "mean_absolute_difference_in_changes_between_members_as_percent_of_their_mean_size": 0.0}, "rev-vdW-DF2 against r²SCAN+rVV10": {"on_each_member's_sign": {"agree": 1, "disagree": 0, "too_close_to_tell": 1}, "on_each_pair's_order": {"agree": 1, "disagree": 0}, "mean_difference": 0.11, "mean_absolute_difference_as_percent_of_the_mean_size": 57.9, "mean_absolute_difference_in_changes_between_members_as_percent_of_their_mean_size": 25.0}, "RPBE against r²SCAN+rVV10": {"on_each_member's_sign": {"agree": 0, "disagree": 2}, "on_each_pair's_order": {"agree": 1, "disagree": 0}, "mean_difference": 0.8, "mean_absolute_difference_as_percent_of_the_mean_size": 421.1, "mean_absolute_difference_in_changes_between_members_as_percent_of_their_mean_size": 200.0}}}]}